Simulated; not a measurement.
{"formula": "C12H10CoN8", "space_group": "P-1", "property": "Bader charges", "method": {"name": "r²SCAN+rVV10, with Bader's analysis of the density", "program": "our DFT code", "known_error": "In our tests on over 100 crystals, our DFT code's and VASP's mean charges of an element differed by 0.01 e in the median, and by about 0.3 e at most, in perchlorates, where our DFT code's match a calculation with all the electrons."}, "notes": ["Sites are numbered by element in the order of the structure's list, and are given only where an element's atoms differ by 0.05 e or more.", "A Bader charge is not an oxidation state: in a salt it's usually smaller, and in an alloy it also counts how the atoms share the space.", "Our own script averages the atoms' charges, and gives any maximum of the density on a bond between two like atoms of a non-metal or metalloid to those atoms.", "The remaining notes are on the crystal's structure and ground state.", "r²SCAN makes azides too stable beside N₂. So an azide can seem stable though the real one would release energy by giving off N₂.", "Without a U, the gap in r²SCAN+rVV10 of a compound with moments on an open d shell can be several times too narrow.", "r²SCAN+rVV10 can choose the wrong magnetic order, or give one to a crystal that really has none."], "values": {"mean_charges_e": {"Co": 1.34, "C": 0.16, "N": -0.51, "H": 0.08}, "charges_of_unlike_sites_e": {"C1": -0.02, "C2": 0.53, "C3": 0.52, "C4": -0.03, "C5": -0.03, "C6": -0.03, "C7": -0.04, "C8": 0.52, "C9": 0.53, "C10": -0.01, "C11": -0.01, "C12": -0.02, "N1": -0.42, "N2": -1.3, "N3": -0.23, "N4": -0.08, "N5": -0.27, "N6": -1.3, "N7": -0.21, "N8": -0.26}, "mean_basin_volumes_Å3": {"Co": 9.5, "C": 10.6, "N": 13.2, "H": 5.9}}, "structure": {"cell": {"a": 8.167, "b": 8.239, "c": 10.08, "alpha": 87.01, "beta": 68.85, "gamma": 77.9}, "sites": [["Co", "2i", 0.1903, 0.4844, 0.0243], ["C", "2i", 0.0092, 0.931, 0.6982], ["C", "2i", 0.0126, 0.3892, 0.3245], ["C", "2i", 0.0979, 0.1485, 0.1872], ["C", "2i", 0.094, 0.6824, 0.5574], ["C", "2i", 0.1081, 0.8454, 0.5707], ["C", "2i", 0.1982, 0.9133, 0.0121], ["C", "2i", 0.2131, 0.06, 0.0545], ["C", "2i", 0.3182, 0.8257, 0.8799], ["C", "2i", 0.3933, 0.598, 0.7297], ["C", "2i", 0.4466, 0.8997, 0.7768], ["C", "2i", 0.4534, 0.1797, 0.353], ["C", "2i", 0.4837, 0.3327, 0.3786], ["N", "2i", 0.0781, 0.3791, 0.9033], ["N", "2i", 0.1041, 0.3103, 0.1984], ["N", "2i", 0.1566, 0.3003, 0.7942], ["N", "2i", 0.2312, 0.2255, 0.6884], ["N", "2i", 0.271, 0.6038, 0.1601], ["N", "2i", 0.2978, 0.6711, 0.8578], ["N", "2i", 0.4151, 0.6343, 0.1181], ["N", "2i", 0.4431, 0.3315, 0.922], ["H", "2i", 0.0121, 0.0602, 0.7091], ["H", "2i", 0.0256, 0.5164, 0.3298], ["H", "2i", 0.0902, 0.8533, 0.0749], ["H", "2i", 0.1649, 0.6119, 0.4583], ["H", "2i", 0.1921, 0.9058, 0.4818], ["H", "2i", 0.319, 0.1212, 0.9895], ["H", "2i", 0.3557, 0.1237, 0.4351], ["H", "2i", 0.3722, 0.4759, 0.715], ["H", "2i", 0.4118, 0.3969, 0.4805], ["H", "2i", 0.4632, 0.0215, 0.7979]], "relaxed_in": "r²SCAN+rVV10", "starting_structure": "a measured one from the Crystallography Open Database"}, "ground_state": {"method": "r²SCAN+rVV10", "program": "our DFT code", "energy_above_hull_meV_per_atom": 303, "magnetic_order": "antiferromagnetic"}, "notes_on_the_results": {"notes": ["The basins leave out 2% of the cell, where the density is under 0.001 electrons per bohr³."]}, "run_times": {"this_property": ["Our DFT code, r²SCAN+rVV10 single point with Bader charges (124 atoms, 40 k-points, spin-polarised): 33 min on 32 vCPUs (Intel Xeon)."]}}